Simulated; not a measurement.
{"formula": "Ag4Se", "space_group": "I4/m", "property": "Bader charges", "method": {"name": "r²SCAN, with Bader's analysis of the density", "program": "our DFT code", "known_error": "In our tests on over 100 crystals, our DFT code's and VASP's mean charges of an element differed by 0.01 e in the median, and by about 0.3 e at most, in perchlorates, where our DFT code's match a calculation with all the electrons."}, "notes": ["A Bader charge is not an oxidation state: in a salt it's usually smaller, and in an alloy it also counts how the atoms share the space.", "Our own script averages the atoms' charges, and gives any maximum of the density on a bond between two like atoms of a non-metal or metalloid to those atoms.", "Electrons between the atoms, as in an electride, count as an atom's unless the density has a maximum there."], "structure": {"cell": {"a": 6.741, "c": 4.032}, "sites": [["Ag", "8h", 0.1935, 0.4051, 0], ["Se", "2a", 0, 0, 0]], "relaxed_in": "r²SCAN", "starting_structure": "a calculated one from the Alexandria database"}, "values": {"mean_charges_e": {"Ag": 0.14, "Se": -0.54}, "mean_basin_volumes_Å3": {"Ag": 17.5, "Se": 21.6}}, "ground_state": {"method": "r²SCAN", "program": "our DFT code", "energy_above_hull_meV_per_atom": 77, "magnetic_order": "none"}, "run_times": {"this_property": ["Our DFT code, r²SCAN single point with Bader charges (5 atoms, 1,215 k-points): 15 s on 4 vCPUs (Intel Xeon)."]}}